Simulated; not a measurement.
{"formula": "Ag2InAlSe4", "space_group": "I-4", "property": "Raman spectrum", "method": {"name": "harmonic modes at Γ, from force constants by displacements in r²SCAN+rVV10, and Born charges and Raman tensors by perturbation theory in r²SCAN, with Placzek's formula for a powder's areas at 532 nm and 300 K, off resonance", "program": "The DFT code, with our own scripts for the modes, their symmetries and their areas", "known_error": "In our tests on 40 insulators, half of 110 measured Raman lines were met within 1.4%, and nine in ten within 7%; the line of largest area was the one that is measured strongest in 8 of 10 crystals (whose spectra we took from memory), and no efficiency was set against a measured one."}, "notes": ["Strongest means of largest area. Widths aren't calculated, and a narrow line may stand taller.", "Only a few kinds of bond are examined in naming a mode's motion, so it may also stretch others.", "The remaining notes are on the crystal's structure and ground state.", "r²SCAN+rVV10 puts Cu's and Ag's filled d levels too high, so such a compound's gap is typically 0.6 to 1.1 eV too narrow, and can close."], "caution": "Some of these results are doubtful; see the notes after them.", "structure": {"cell": {"a": 6.051, "c": 11.316}, "sites": [["Ag", "2a", 0, 0, 0], ["Ag", "2c", 0, 0.5, 0.25], ["In", "2b", 0, 0, 0.5], ["Al", "2d", 0, 0.5, 0.75], ["Se", "8g", 0.2292, 0.2652, 0.632]], "relaxed_in": "r²SCAN+rVV10", "starting_structure": "a calculated one from the Materials Project"}, "values": {"lines_allowed_by_symmetry": 15, "strongest_line_cm-1": 171, "strongest_line_percent_of_area": 64, "strongest_line_efficiency_1e-9_per_cm_per_sr": 5600, "total_efficiency_1e-9_per_cm_per_sr": 8800, "lines": [{"frequency_cm-1": 20, "symmetry": "E", "area_percent_of_strongest": null, "kinetic_energy_and_motion": "Ag 64%, Se 30%"}, {"frequency_cm-1": 49, "symmetry": "B", "area_percent_of_strongest": null, "kinetic_energy_and_motion": "Ag 46%, In 31%, Se 22%"}, {"frequency_cm-1": 54, "symmetry": "B", "area_percent_of_strongest": 3, "kinetic_energy_and_motion": "Ag 80%, Se 16%"}, {"frequency_cm-1": 74, "symmetry": "E", "area_percent_of_strongest": 9, "kinetic_energy_and_motion": "Ag 34%, In 30%, Se 30%"}, {"frequency_cm-1": 128, "symmetry": "E", "area_percent_of_strongest": 22, "kinetic_energy_and_motion": "Se 41%, Ag 41%"}, {"frequency_cm-1": 143, "symmetry": "B", "area_percent_of_strongest": 9, "kinetic_energy_and_motion": "Se 53%, Ag 27%, In 18%"}, {"frequency_cm-1": 152, "symmetry": "A", "area_percent_of_strongest": "<1", "kinetic_energy_and_motion": "Se 100%"}, {"frequency_cm-1": 157, "symmetry": "B", "area_percent_of_strongest": 3, "kinetic_energy_and_motion": "Se 77%"}, {"frequency_cm-1": 158, "symmetry": "E", "area_percent_of_strongest": 7, "kinetic_energy_and_motion": "Se 70%, Ag 28%"}, {"frequency_cm-1": 171, "symmetry": "A", "area_percent_of_strongest": 100, "kinetic_energy_and_motion": "Se 100%"}, {"frequency_cm-1": 206, "symmetry": "A", "area_percent_of_strongest": "<1", "kinetic_energy_and_motion": "Se 100%"}, {"frequency_cm-1": 211, "symmetry": "E", "area_percent_of_strongest": 1, "kinetic_energy_and_motion": "Se 63%, In 36%"}, {"frequency_cm-1": 215, "symmetry": "B", "area_percent_of_strongest": 2, "kinetic_energy_and_motion": "Se 67%, In 32%"}, {"frequency_cm-1": 340, "symmetry": "B", "area_percent_of_strongest": "<1", "kinetic_energy_and_motion": "Al 82%, Se 18%; stretches Al–Se"}, {"frequency_cm-1": 352, "symmetry": "E", "area_percent_of_strongest": "<1", "kinetic_energy_and_motion": "Al 82%, Se 18%; stretches Al–Se"}], "optical_modes_by_where_symmetry_allows_them": {"Raman": "3A", "Raman and infrared": "6B + 6E"}, "mean_electronic_permittivity": 6.98}, "ground_state": {"method": "r²SCAN+rVV10", "program": "dft", "energy_above_hull_meV_per_atom": 1, "magnetic_order": "none"}, "notes_on_the_results": {"notes": ["Its lines under 50 cm⁻¹ aren't counted among the strongest, in the shares or in the efficiencies. They lie close to the laser's own line, and their areas go nearly as the inverse square of an unsure frequency. As calculated, and in percent of the strongest line above 50 cm⁻¹, those areas are 6 at 20 and 4 at 49 cm⁻¹.", "In the vibration at 171 cm⁻¹, with the largest move of an atom taken as 0.1 Å, the first-order changes of length include +0.03 Å for Al–Se (2.39 Å long), +0.07 Å for In–Se (2.59 Å long) and −0.06 Å for Ag–Se (2.63 to 2.65 Å long).", "For the three strongest lines above 50 cm⁻¹, the sites with at least 15% of the kinetic energy are: Se (100%) in the A line at 171 cm⁻¹; Se (41%) and Ag2 (30%) in the E line at 128 cm⁻¹; Se (53%), Ag1 (27%) and In (18%) in the B line at 143 cm⁻¹. An element's sites are numbered in the structure's order.", "With a least direct gap of only 1.03 eV in r²SCAN+rVV10, the Raman strengths are rough, and in our test a gap of 1.2 eV gave ZnO the wrong strongest line. They grow fast as a gap narrows, so any error in the gap shows in them, and a laser of 2.33 eV that is near the real gap, or above it, gives other strengths, by resonance.", "Polar modes are given at their transverse frequencies, with only the Raman area that is scattered within about 15 cm⁻¹ of those. Their longitudinal and oblique waves scatter at other frequencies, up to 369 cm⁻¹, and are left out of the lines, the total and the shares.", "A separate calculation of its harmonic spectrum, by frozen waves, found no imaginary mode at its own wavevectors."]}, "run_times": {"this_property": ["r²SCAN+rVV10 finite-difference Γ-point phonons with their ground state (8 atoms, 5×5×5 k-mesh): 47 s on 16 vCPUs (AMD EPYC).", "r²SCAN DFPT permittivity and Born charges with their ground state (8 atoms, 5×5×5 k-mesh, 8×8×8 k-mesh for the density and further k-points of its own for the field's response): 79 s on 16 vCPUs (AMD EPYC).", "r²SCAN DFPT Raman tensors and χ⁽²⁾ with their ground state (8 atoms, 4×4×4 k-mesh, 9×9×9 k-mesh for the density and further k-points of its own for the field's response): 9.7 min on 16 vCPUs (Intel Xeon).", "Together these used 3.1 vCPU-hours."]}}